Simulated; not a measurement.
{"formula": "KMgF3", "space_group": "Pm-3m", "property": "the optical frequencies, with the atoms that move in each", "method": {"name": "lattice dynamics at Γ, starting from the crystal as relaxed in BEEF-vdW", "program": "VASP 6.6.1", "run_in": "BEEF-vdW", "as_run": ["VASP calculated the vibrations at Γ from displacements in BEEF-vdW, for the relaxed crystal."], "in_general": "The harmonic frequencies at the zone centre of the primitive cell are calculated in the ground state's own method and magnetic order, for a metal or an insulator. They leave out the longitudinal shift, anharmonicity and the rest of the zone, so they can't show that a crystal is stable. Against 15 or more crystals' measurements, r²SCAN's and HSE06's highest frequency was typically 2 or 3% off, more if soft. Our DFT code gives the force constants, or VASP the forces on displaced atoms, from which our own scripts take them. The scripts impose the crystal's symmetry and the acoustic sum rule, and find the modes."}, "notes": ["VASP calculated the vibrations at Γ from displacements in BEEF-vdW, for the relaxed crystal."], "values": {"lowest_optical_vibration_at_Γ_in_cm⁻¹": 146, "highest_vibration_at_Γ_without_the_longitudinal_shift_in_cm⁻¹": 409}, "structure": {"cell": {"a": 4.098}, "sites": [["K", "1a", 0, 0, 0], ["Mg", "1b", 0.5, 0.5, 0.5], ["F", "3c", 0, 0.5, 0.5]], "relaxed_in": "BEEF-vdW", "starting_structure": "a measured one from the Crystallography Open Database"}, "notes_on_the_results": {"notes": ["Optical vibrations at Γ in cm⁻¹, each with the element that has the largest share of its kinetic energy: 146 (×3, 67% K), 187 (×3, 100% F), 284 (×3, 50% Mg), 409 (×3, 76% F). In a polar crystal these are the transverse frequencies.", "Each element's frequency in cm⁻¹, if one of its atoms moved in every primitive cell, all in step, with the other atoms held, as a root mean square over sites and directions: K 122, Mg 287 and F 263. The root mean square of all the frequencies at Γ, with the three acoustic ones as zero, is 247 cm⁻¹."]}, "run_times": {"this_calculation": ["VASP, BEEF-vdW forces in one displaced cell for Γ phonons, 8 runs (5 atoms, 128 k-points): 21 to 38 s each on 16 vCPUs, summing to 4.0 min."]}}